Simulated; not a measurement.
{"title": "Selective deposition: binding and first reactions of Ru(EtCp)₂ [bis(ethylcyclopentadienyl)ruthenium] on Cu(100), with half a layer of Cl in fourfold hollows (c(2×2))", "notation": "A star marks what is bound to the surface. EtCp is ethylcyclopentadienyl.", "series": [{"series": "Selective deposition: Ru(EtCp)₂ [bis(ethylcyclopentadienyl)ruthenium] on each surface", "what_changes": "the surface"}, {"series": "Selective deposition: each precursor on Cu(100), with half a layer of Cl in fourfold hollows (c(2×2))", "what_changes": "the precursor"}], "method": {"slab": "The slab was cut from the bulk crystal, with 4 atomic layers. The lowest 2 are held at the bulk's places. For this record DFT relaxed all but the 32 held atoms of the slab's 72 (Cu₆₄Cl₈), in a periodic cell of 10.07 by 10.07 Å at 90° (1.01 nm²) that is 30 Å high.", "dft": "Plane-wave PAW DFT, with a cutoff of 510 eV (around which the plane waves fade out), a 4×4 mesh of k-points shifted from Γ by 0.5 and 0.5 of a step, Gaussian smearing of 0.2 eV and a dipole correction. Each gas is one molecule in a box, at the same cutoff. Structures were converged on r²SCAN+rVV10's own forces, to 0.03 eV/Å unless a doubt says otherwise, by our optimiser, in which a learned potential only chooses the next point. Each energy is then a single point with a search for lower electronic states, magnetic ones included. The values in optB88-vdW, rev-vdW-DF2 and RPBE are such single points on r²SCAN+rVV10's structures, and not those methods' own minima or saddles. RPBE has no dispersion term, so can put a state that dispersion binds, as it does a large adsorbed molecule, far too high.", "search_for_poses": "Poses of the whole molecule were proposed by the learned potential PET-MAD-S 1.6.0 and another learned potential, from 240 starts and by brief heating. DFT relaxed 6 of the lowest. The bound state is the lowest that stayed whole, of those and of the reactions' own starts, and a lower one may exist.", "search_for_reactions": "The sorts of reaction were chosen by rule, from the molecule's groups and the face's sites. Each was searched with the potential PET-MAD (PET-MAD-S 1.6, learned from r²SCAN without spin), with D3(BJ) added, from many docked starts at a few sites of each kind and from the lowest poses, by climbing from half-made bonds and by driving them. DFT followed the likeliest paths of the likeliest sorts, going by their tops and by how firmly their products are held. A product is its own path's, and a lower one may lie at another site. A saddle has a negative curvature in DFT, and was followed down on both sides. No barrier was searched for between the gas, the bound state and a path's own start. A lower path, or another reaction altogether, may exist.", "warnings": "The optimiser's points go through the program's interface for dynamics, which can warn of a trajectory's energy whenever the search jumps to an unrelated structure. A real change of electronic state at a given structure shows against its single point, and is then listed as a doubt.", "states": "All of these are r²SCAN+rVV10's, unless a key names another method. An atom's number is its place in the cell, and a bonded neighbour is any atom within about 1.3 times the sum of the covalent radii, which at a saddle can be a mere contact. Energies count from the surface before the step, with any arriving gas far away. An imaginary wavenumber is from DFT's curvature along a direction that the optimiser's model gave, so its size is a lower limit. Atoms' moments are Hirshfeld's. Where a molecule has no bound empty level, its LUMO is a state of its box. The dipole is the whole cell's, and is positive where its positive end is on top. Lists of vibrations hold the other atoms still, and so can give a smaller imaginary one. Positions are those of the molecule and the atoms that hold it, with the vacuum along +z."}, "known_errors": ["This method's transition states missed our check against measurements: r²SCAN+rVV10 put 18 of 19, mostly of small molecules on silicon and metals, lower against the gas than experiments do, and was off by 0.38 eV on average (76% of their mean size, or 3.7 decades in a rate at 250 °C), and rev-vdW-DF2 by 0.30 eV (59%). A second check judged r²SCAN+rVV10's mean errors by pass marks that we fixed beforehand. Its measurements are mostly of small molecules, and its desorptions mostly of weakly bound ones, near 200 K. The 55 free-energy barriers to desorption from metals were 22% off, mostly too high, which passes, but is no better than guessing one value for all (rev-vdW-DF2 was 30% off, mostly too low, and misses). Without Au and Ag r²SCAN+rVV10's error is 32%, which would miss. The 31 on bare oxides and graphite were 18% off, which passes (rev-vdW-DF2 was 29% off, and misses). The 20 prefactors of desorption were 1.5 decades off, mostly too high, which only just passes, but is no better than guessing one value for all. The 16 free-energy barriers to a first reaction on metals were 26% off, mostly too low, which misses (rev-vdW-DF2 was 26% off, mostly too low, and misses). The 14 free-energy barriers to a layer's decomposition on metals were 51% off, mostly too high, which misses, and is no better than guessing one value for all (rev-vdW-DF2 was 50% off, and misses). The worst was four times too high, in a perfect layer that left its fragments no free site, and 3 more layers gave no value. The 10 chances that a precursor reacts at a collision were 4.2 decades off, too high in 8, which misses, and is no better than guessing one value for all (rev-vdW-DF2 was 4.0 decades off, too high in 8, and misses). About half of those references are our estimates from the dose that saturates a face, whereas the calculation is for its best site. The 12 chances that H₂ or CH₄ reacts at a collision with a metal were 1.6 decades off, too high in 12, which passes (rev-vdW-DF2 was 1.0 decades off, too high in 10, and passes). The 43 full layers' densities were 27% off, which misses. On metals the outcome was right for 42 of 43 molecules that react on heating, and 18 of 27 that leave whole, which misses. Another 5 of its slowest cases hadn't ended. No rate was checked for a precursor of Mo, Ru or Hf, on a native oxide, or for any precursor on a layer.", "In r²SCAN+rVV10, 39 bound states moved by 0.02 eV on average (1% of the binding), and by 0.2 eV at most. The tops of 34 fastest reactions moved by 0.11 eV (11% of the barrier): four were lower by 0.1 to 0.5 eV, and three were higher, the worst by 0.8 and 1.2 eV. Once a slower reaction's top fell by 0.5 eV, which made it the fastest. Both searches share their potentials and their rules for sites, so they can miss the same path.", "Outside the rates, energies are electronic ones, extrapolated to no smearing, with no zero-point, thermal or entropy terms and no spin–orbit coupling. They hold for this slab and coverage, and the slab's size wasn't varied for this case.", "The face is one ideal slab, without steps, defects or impurities other than any that its description names, and it carries one such molecule in each cell.", "These are calculated steps on ideal slabs, and no forecast of whether or where a film grows, even where the methods agree. A rule that we built on such steps called 22 of 50 published cases of selective deposition rightly (44%), where always saying “no selectivity” gets 25."], "doubts": ["Some of these results are doubtful; see the notes after them."], "binding": {"value": {"quantity": "adsorption energy, which is negative where it binds. With its sign turned it's the barrier to desorption, if none lies in the way of adsorption", "eV": {"r²SCAN+rVV10": -0.87, "optB88-vdW": -1.11, "rev-vdW-DF2": -0.81, "RPBE": 0.4}, "agreement": "The slab's 3 methods with dispersion agree on the sign, and span 0.30 eV, or 34% of r²SCAN+rVV10's value. RPBE, without dispersion, has the opposite sign to r²SCAN+rVV10."}, "relaxed_poses_above_the_lowest_in_r²SCAN+rVV10_eV": "0.00, 0.00, 0.02, 0.06, 0.07, 0.13. These are the relaxations' own energies, before any search for a lower magnetic state.", "held_by": "no bond or hydrogen bond, going by distances", "shortest_distances_Å": {"its H to the face's Cl": 2.76}, "states": {"the surface alone": {"bonded_neighbours_Å": {"Cl70": "Cu60 2.42, Cu64 2.43, Cu59 2.43, Cu63 2.43", "Cl72": "Cu61 2.42, Cu52 2.43, Cu49 2.43, Cu64 2.43"}, "bader_charges_e": {"Cl70": -0.54, "Cl72": -0.54}, "work_function_eV": 5.36, "dipole_e_Å": -0.42}, "the free molecule": {"bonded_neighbours_Å": {"Ru73": "10 C at 2.18 to 2.19", "H81": "C74 1.08", "H82": "C76 1.09"}, "bader_charges_e": {"Ru73": 0.66, "H81": 0.04, "H82": -0.01}, "homo_lumo_gap_eV": {"r²SCAN+rVV10": 4.27}}, "the bound molecule": {"bonded_neighbours_Å": {"Cl70": "Cu63 2.42, Cu59 2.43, Cu60 2.44, Cu64 2.44", "Cl72": "Cu49 2.43, Cu52 2.43, Cu61 2.43, Cu64 2.44", "Ru73": "10 C at 2.18 to 2.20", "H81": "C74 1.08", "H82": "C76 1.09"}, "bader_charges_e": {"Cl70": -0.55, "Cl72": -0.55, "Ru73": 0.71, "H81": 0.06, "H82": 0.0, "sum over the atoms from the gas": 0.18}, "work_function_eV": 4.58, "dipole_e_Å": 0.02}}, "vibrations": {"method": "r²SCAN+rVV10, harmonic, with imaginary wavenumbers written as negative", "moving_atoms": "C14H18Ru", "zero_point_energy_less_the_reactants_eV": 0.01, "wavenumbers_per_cm": [3238, 3234, 3229, 3225, 3221, 3211, 3210, 3203, 3102, 3099, 3094, 3087, 3062, 3029, 3024, 3018, 3016, 2990, 1503, 1499, 1490, 1485, 1483, 1481, 1470, 1461, 1415, 1413, 1401, 1394, 1391, 1386, 1382, 1369, 1331, 1327, 1284, 1283, 1243, 1241, 1229, 1217, 1090, 1076, 1071, 1066, 1058, 1056, 1053, 1051, 1034, 1026, 991, 984, 916, 908, 897, 889, 867, 854, 845, 840, 828, 827, 814, 808, 788, 783, 681, 626, 613, 604, 603, 595, 473, 459, 417, 410, 386, 372, 353, 328, 270, 258, 231, 220, 186, 150, 146, 97, 93, 78, 64, 60, 52, 36, 28, 24, 14]}, "positions_Å": "Cu49 5.04 5.04 11.35; Cu52 5.04 2.52 11.36; Cu59 0.00 0.00 11.36; Cu60 0.00 2.52 11.36; Cu61 2.52 5.04 11.36; Cu63 2.52 0.00 11.36; Cu64 2.52 2.52 11.35; Cl70 1.26 1.24 13.01; Cl72 3.79 3.78 13.01; Ru73 2.49 5.04 16.86; C74 1.36 3.56 15.73; C75 2.26 2.87 16.60; C76 3.32 1.89 16.20; C77 2.83 0.44 16.34; C78 1.91 3.23 17.94; C79 0.79 4.13 17.89; C80 0.45 4.33 16.52; H81 1.36 3.51 14.65; H82 3.62 2.08 15.17; H83 4.21 2.03 16.82; H84 2.56 0.22 17.37; H85 3.62 -0.26 16.04; H86 1.96 0.26 15.71; H87 2.40 2.88 18.83; H88 0.30 4.58 18.74; H89 -0.34 4.96 16.14; C90 4.09 6.14 17.86; C91 4.57 5.70 16.58; C92 5.76 4.83 16.30; C93 6.28 4.09 17.52; C94 3.73 6.30 15.59; C95 2.75 7.11 16.25; C96 2.98 7.01 17.65; H97 4.51 5.86 18.81; H98 5.51 4.13 15.51; H99 6.56 5.46 15.90; H100 5.49 3.50 17.99; H101 6.67 4.78 18.27; H102 7.09 3.41 17.25; H103 3.82 6.17 14.52; H104 1.98 7.69 15.77; H105 2.41 7.50 18.43"}, "reactions": [{"sort": "scission of one of its C–H bonds on the face's metal atoms", "equation": "Ru(EtCp)₂ → C₁₄H₁₇Ru* + H*, by C–H scission, on the face's metal atoms", "reacting_bonds": {"where_the_path's_search_began": "at a C bonded to two C and two H, over one Cu atom", "bonds_to_break": ["C76–H82"], "pairs_that_the_search_drew_together": ["H82–Cu53", "C76–Cu53"]}, "outcome": "One saddle was found on the path. The product has a lower form, which a learned potential found and DFT relaxed, and the way to it wasn't calculated. The reaction energy is that form's.", "doubts": ["Some of these results are doubtful; see the notes after them."], "values": [{"quantity": "barrier, from the bound molecule to the highest saddle", "eV": {"r²SCAN+rVV10": 2.58, "optB88-vdW": 2.58, "rev-vdW-DF2": 2.5, "RPBE": 2.79}, "agreement": "The slab's 3 methods with dispersion span 0.08 eV, or 3% of r²SCAN+rVV10's value."}, {"quantity": "energy of the highest saddle, from the reactants apart", "eV": {"r²SCAN+rVV10": 1.7, "optB88-vdW": 1.46, "rev-vdW-DF2": 1.7, "RPBE": 3.18}, "agreement": "The slab's 3 methods with dispersion agree on the sign, and span 0.24 eV, or 14% of r²SCAN+rVV10's value. RPBE, without dispersion, has the same sign as r²SCAN+rVV10."}, {"quantity": "reaction energy with all the products on the surface, from the reactants apart", "eV": {"r²SCAN+rVV10": 0.61, "optB88-vdW": 0.44, "rev-vdW-DF2": 0.69, "RPBE": 2.06}, "agreement": "The slab's 3 methods with dispersion agree on the sign, and span 0.25 eV, or 41% of r²SCAN+rVV10's value. RPBE, without dispersion, has the same sign as r²SCAN+rVV10."}], "states": [{"state": "the path's start", "is": "a minimum", "energy_eV": -0.64, "lengths_Å": {"C76–H82": 1.1, "H82–Cu53": 3.9, "C76–Cu53": 4.83}, "bonded_neighbours_Å": {"Cu53": "Cl65 2.42, Cl68 2.45, 8 Cu at 2.51 to 2.53", "C76": "H83 1.09, H82 1.10, C75 1.50, C77 1.52", "H82": "C76 1.10"}, "bader_charges_e": {"Cu53": 0.25, "C76": 0.09, "H82": 0.0, "sum over the atoms from the gas": 0.12}, "work_function_eV": 4.71, "dipole_e_Å": -0.06}, {"state": "the saddle", "is": "a saddle", "energy_eV": 1.7, "lengths_Å": {"C76–H82": 2.06, "H82–Cu53": 1.7, "C76–Cu53": 3.44}, "imaginary_wavenumber_per_cm": 295, "bonded_neighbours_Å": {"Cu53": "H82 1.70, 8 Cu at 2.39 to 2.59, Cl65 2.45", "C76": "H83 1.08, C75 1.41, C77 1.49", "H82": "Cu53 1.70, Cu57 1.75"}, "bader_charges_e": {"Cu53": 0.22, "C76": 0.0, "H82": -0.24, "sum over the atoms from the gas": 0.25}, "work_function_eV": 3.48, "dipole_e_Å": 0.63, "other_bonds_since_the_reactants": "Cu57–H82 formed, and Cu53–Cl68, Cu57–Cl68 and Cu60–Cl70 parted"}, {"state": "the path's end", "is": "a minimum", "energy_eV": 0.76, "lengths_Å": {"C76–H82": 4.97, "H82–Cu53": 1.81, "C76–Cu53": 4.59}, "bonded_neighbours_Å": {"Cu53": "H82 1.81, Cl65 2.47, Cl68 2.49, 8 Cu at 2.49 to 2.57", "C76": "H83 1.08, C75 1.40, C77 1.47", "H82": "Cu42 1.80, Cu53 1.81, Cu57 1.81, Cu54 1.81, Cu58 1.82"}, "bader_charges_e": {"Cu53": 0.3, "C76": 0.0, "H82": -0.31, "sum over the atoms from the gas": 0.1}, "moments_muB": {"cell": 0.54, "Cu53": 0.0, "C76": 0.3, "H82": 0.0}, "work_function_eV": 3.44, "dipole_e_Å": 0.65, "other_bonds_since_the_reactants": "Cu42–H82, Cu54–H82, Cu57–H82 and Cu58–H82 formed"}, {"state": "the settled product", "bonded_neighbours_Å": {"Cu53": "H82 1.80, 8 Cu at 2.49 to 2.57, Cl68 2.51, Cl65 2.58", "C76": "H83 1.09, C75 1.41, C77 1.48, Ru73 2.45", "H82": "Cu53 1.80, Cu54 1.81, Cu58 1.82, Cu57 1.82, Cu42 1.83"}, "bader_charges_e": {"Cu53": 0.28, "C76": -0.03, "H82": -0.31}, "work_function_eV": 2.06, "dipole_e_Å": 1.42}], "vibrations_at_its_top": {"method": "r²SCAN+rVV10, harmonic, with imaginary wavenumbers written as negative", "moving_atoms": "C14H18Ru", "zero_point_energy_less_the_reactants_eV": -0.15, "wavenumbers_per_cm": [3254, 3248, 3234, 3231, 3225, 3219, 3213, 3203, 3176, 3129, 3107, 3098, 3075, 3053, 3025, 3010, 2988, 1520, 1501, 1493, 1484, 1471, 1452, 1440, 1438, 1419, 1412, 1398, 1392, 1385, 1376, 1373, 1337, 1333, 1289, 1276, 1245, 1222, 1210, 1146, 1111, 1089, 1074, 1071, 1068, 1065, 1059, 1052, 1032, 1022, 991, 990, 916, 914, 912, 908, 897, 881, 869, 847, 843, 842, 835, 825, 818, 785, 730, 679, 667, 641, 609, 600, 586, 508, 492, 473, 447, 418, 399, 383, 367, 333, 283, 268, 250, 220, 217, 180, 160, 125, 114, 79, 74, 49, 33, 20, 19, 14, -284]}, "positions_Å": {"the saddle": "Cu53 7.59 5.06 11.43; Cu57 9.98 5.04 11.47; Ru73 8.72 6.33 17.44; C74 9.90 6.90 15.70; C75 8.66 6.29 15.26; C76 8.53 4.98 14.75; C77 7.28 4.20 14.89; C78 7.58 7.12 15.77; C79 8.16 8.22 16.46; C80 9.58 8.08 16.42; H81 10.88 6.52 15.51; H82 8.73 5.08 12.69; H83 9.45 4.43 14.59; H84 7.48 3.31 15.50; H85 6.91 3.80 13.94; H86 6.48 4.78 15.34; H87 6.53 6.97 15.60; H88 7.62 9.02 16.93; H89 10.29 8.76 16.86; C90 7.86 6.23 19.43; C91 7.59 4.99 18.76; C92 6.26 4.35 18.52; C93 5.12 5.34 18.30; C94 8.87 4.40 18.47; C95 9.90 5.26 18.94; C96 9.28 6.40 19.53; H97 7.11 6.93 19.79; H98 6.35 3.69 17.66; H99 6.03 3.71 19.38; H100 5.33 6.00 17.46; H101 4.95 5.96 19.18; H102 4.19 4.80 18.09; H103 9.01 3.47 17.94; H104 10.96 5.09 18.86; H105 9.78 7.24 19.98", "the settled product": "Cu42 8.81 6.29 9.57; Cu53 7.53 5.01 11.36; Cu54 7.53 7.58 11.37; Cu57 10.10 5.01 11.38; Cu58 10.09 7.57 11.39; Ru73 8.26 6.21 17.49; C74 10.04 5.02 17.18; C75 9.02 4.78 16.17; C76 7.91 3.99 16.52; C77 6.70 3.79 15.70; C78 8.88 6.01 15.41; C79 9.74 6.96 15.98; C80 10.45 6.36 17.06; H81 10.39 4.29 17.90; H82 8.80 6.29 11.40; H83 8.08 3.29 17.33; H84 5.83 3.57 16.32; H85 6.85 2.92 15.06; H86 6.47 4.63 15.04; H87 8.20 6.17 14.58; H88 9.84 7.98 15.64; H89 11.17 6.86 17.69; C90 7.39 8.01 18.37; C91 6.34 7.33 17.67; C92 5.52 7.87 16.54; C93 6.20 9.00 15.77; C94 6.21 6.05 18.28; C95 7.15 5.93 19.35; C96 7.87 7.16 19.41; H97 7.76 8.99 18.13; H98 5.26 7.06 15.85; H99 4.57 8.23 16.95; H100 7.15 8.67 15.35; H101 6.38 9.87 16.40; H102 5.57 9.32 14.94; H103 5.53 5.28 17.94; H104 7.26 5.09 20.01; H105 8.66 7.40 20.12"}, "notes_on_the_results": {"doubts": ["A lower electronic state turned up at the path's end, and was relaxed there. The path itself was followed in a higher one."]}}, {"sort": "scission of its Ru–EtCp bond", "equation": "Ru(EtCp)₂ → Ru(EtCp)* + EtCp*", "reacting_bonds": {"where_the_path's_search_began": "with the molecule's Ru brought to a Cl atom bonded to four Cu, and its C to a Cu atom bonded to two Cl and eight Cu", "bonds_to_break": ["Ru73–C74", "Ru73–C75", "Ru73–C78", "Ru73–C79", "Ru73–C80"], "pairs_that_the_search_drew_together": ["Ru73–Cl69", "C79–Cu62"]}, "outcome": "Two saddles were found on the path. The product has a lower form, which a learned potential found and DFT relaxed, and the way to it wasn't calculated. The reaction energy is that form's.", "doubts": ["Some of these results are doubtful; see the notes after them."], "values": [{"quantity": "barrier, from the bound molecule to the highest saddle", "eV": {"r²SCAN+rVV10": 2.74, "optB88-vdW": 2.28, "rev-vdW-DF2": 2.5, "RPBE": 2.74}, "agreement": "The slab's 3 methods with dispersion span 0.46 eV, or 17% of r²SCAN+rVV10's value."}, {"quantity": "energy of the highest saddle, from the reactants apart", "eV": {"r²SCAN+rVV10": 1.87, "optB88-vdW": 1.17, "rev-vdW-DF2": 1.69, "RPBE": 3.14}, "agreement": "The slab's 3 methods with dispersion agree on the sign, and span 0.70 eV, or 37% of r²SCAN+rVV10's value. RPBE, without dispersion, has the same sign as r²SCAN+rVV10."}, {"quantity": "reaction energy with all the products on the surface, from the reactants apart", "eV": {"r²SCAN+rVV10": 1.62, "optB88-vdW": 0.98, "rev-vdW-DF2": 1.54, "RPBE": 2.58}, "agreement": "The slab's 3 methods with dispersion agree on the sign, and span 0.64 eV, or 40% of r²SCAN+rVV10's value. RPBE, without dispersion, has the same sign as r²SCAN+rVV10."}], "notes": ["Where two minima follow each other on the path, the saddle between them wasn't located. They can differ in conformation or in bonding."], "states": [{"state": "saddle 2", "is": "a saddle", "energy_eV": 1.87, "lengths_Å": {"Ru73–C74": 4.49, "Ru73–C75": 4.54, "Ru73–C78": 3.71, "Ru73–C79": 3.0, "Ru73–C80": 3.64, "Ru73–Cl69": 2.55, "C79–Cu62": 4.27}, "imaginary_wavenumber_per_cm": 75, "bonded_neighbours_Å": {"Cu62": "Cl69 2.46, 8 Cu at 2.48 to 2.58", "Cl69": "Cu61 2.42, Cu62 2.46, Ru73 2.55", "Ru73": "C90 2.12, C94 2.14, C96 2.15, C91 2.15, C95 2.17, Cl67 2.48, Cl68 2.51, Cl69 2.55", "C74": "H81 1.08, C80 1.37, C75 1.46", "C75": "C78 1.38, C74 1.46, C76 1.49", "C78": "H87 1.08, C75 1.38, C79 1.42", "C79": "H88 1.08, C78 1.42, C80 1.45", "C80": "H89 1.08, C74 1.37, C79 1.45"}, "bader_charges_e": {"Cu62": 0.21, "Cl69": -0.58, "Ru73": 0.84, "C74": -0.08, "C75": -0.05, "C78": -0.05, "C79": -0.07, "C80": -0.05, "sum over the atoms from the gas": 0.8}, "moments_muB": {"cell": -0.67, "Cu62": 0.0, "Cl69": 0.0, "Ru73": -0.13, "C74": -0.08, "C75": -0.15, "C78": 0.02, "C79": -0.21, "C80": -0.05}, "work_function_eV": 4.13, "dipole_e_Å": 0.26, "other_bonds_since_the_reactants": "Cl67–Ru73 and Cl68–Ru73 formed, and Cu51–Cl66, Cu52–Cl66, Cu55–Cl67, Cu56–Cl68, Cu57–Cl69, Cu58–Cl69, Cu59–Cl67 and Cu60–Cl68 parted"}, {"state": "the settled product", "bonded_neighbours_Å": {"Cu62": "Cl69 2.38, 8 Cu at 2.49 to 2.54", "Cl69": "Cu61 2.35, Cu62 2.38, Ru73 2.48", "Ru73": "C96 2.11, C95 2.11, C90 2.12, C94 2.14, C91 2.15, Cl68 2.46, Cl67 2.46, Cl69 2.48", "C74": "H81 1.08, C80 1.38, C75 1.42", "C75": "C74 1.42, C78 1.45, C76 1.48", "C78": "H87 1.08, C79 1.36, C75 1.45", "C79": "H88 1.08, C78 1.36, C80 1.47", "C80": "H89 1.08, C74 1.38, C79 1.47"}, "bader_charges_e": {"Cu62": 0.23, "Cl69": -0.57, "Ru73": 0.8, "C74": -0.05, "C75": -0.02, "C78": -0.04, "C79": -0.04, "C80": -0.05}, "moments_muB": {"cell": 0.99, "Cu62": 0.0, "Cl69": 0.0, "Ru73": 0.0, "C74": -0.02, "C75": 0.36, "C78": 0.04, "C79": 0.19, "C80": 0.29}, "work_function_eV": 4.33, "dipole_e_Å": 0.15}], "notes_on_the_results": {"doubts": ["Ru73–C78 and Ru73–C80 parted between intermediate 1 and intermediate 2, where no saddle was located, so the saddles given are those of other parts of the step.", "In saddle 2 the molecule comes within 2.3 Å of its periodic image, so the values are those of a crowded layer."]}}], "other_sorts_that_were_searched": [{"sort": "scission of one of its C–H bonds at the face's Cl", "equation": "Ru(EtCp)₂ → C₁₄H₁₇Ru* + H*, by C–H scission, with the H going to the face's Cl", "outcome": "In DFT its product fell back, with no barrier."}], "rates": {"about": "Rates are by transition-state theory, from each named method's energies on r²SCAN+rVV10's structures, with a value for each temperature. The spread is the range of the methods' logarithms. rev-vdW-DF2 and optB88-vdW are close kin, so their agreement shows little. Gases are ideal, with their translation, rigid rotation, symmetry number and spin. Calculated vibrations are r²SCAN+rVV10's harmonic ones, of the whole molecule and of the surface's light atoms that it engages. A small imaginary one counts as real, and any under 50 cm⁻¹ is raised to that. Estimated vibrations come from a rule of ours, which turns a gas's rigid motions into soft vibrations and is fitted to calculated ones, so their prefactors are only typical ones. On 919 calculated states, most of them outside that fit, it misses the free energy's thermal part by 12% on average (about 13-fold in a rate at 280 °C), and by far more with bulky ligands, so it's shifted to match a like calculated state where there is one. Every site is taken to cover 0.2 nm², to match the calculated one, to ignore its neighbours and to trap each molecule that strikes it while it's empty. Desorption follows from that by detailed balance. “At once” marks a constant over kT/h, about 10¹³ s⁻¹, where this theory fails and no spread is given. A reaction's rate is how fast an unreacted site is converted for good, if that were its only reaction. A product can fall back until its by-product leaves, or until a further step uses it up, which is assumed to take a second. Only the time that a site spends unreacted is counted, so a rate can exceed that step's. An H atom that splits off an arriving molecule on a metal is assumed not to return. The rate includes the wait for a molecule, so it can't exceed the collisions, and methods that all reach that limit may still differ on the barrier. Tunnelling, other conformers and a weakly bound molecule's free gliding are left out, so the spread isn't the whole error. These are single steps on an ideal face, and not rates of growth.", "celsius": [150, 250, 350, 450], "gas_pressure_Pa": 10, "log10_collisions_with_a_site_per_second": [4.2, 4.1, 4.1, 4.1], "the_whole_molecule": {"vibrations": "calculated", "entropy_of_adsorption_J_per_mol_K_at_250_C_and_1_bar": -180, "desorption": {"log10_prefactor_per_second_at_250_C": 17.3, "arrhenius_activation_energy_eV_at_250_C": {"r²SCAN+rVV10": 0.76, "rev-vdW-DF2": 0.7, "optB88-vdW": 1.0}, "log10_rate_constant_per_second": {"r²SCAN+rVV10": [8.2, 10.0, 11.1, 12.0], "rev-vdW-DF2": [9.0, 10.6, 11.7, 12.4], "optB88-vdW": [5.4, 7.7, 9.2, 10.3], "spread": [3.6, 2.9, 2.5, 2.1]}}, "log10_share_of_sites_taken_if_it_did_not_react": {"r²SCAN+rVV10": [-4.0, -5.8, -7.0, -7.9], "rev-vdW-DF2": [-4.8, -6.5, -7.6, -8.4], "optB88-vdW": [-1.2, -3.5, -5.1, -6.2], "spread": [3.6, 3.0, 2.5, 2.2]}}, "reactions": [{"equation": "Ru(EtCp)₂ → C₁₄H₁₇Ru* + H*, by C–H scission, on the face's metal atoms", "note": "By r²SCAN+rVV10 at 250 °C its H could return within a second, so its rate holds only if that H is carried off.", "vibrations": "calculated", "over_its_transition_state_from_the_bound_molecule": {"log10_prefactor_per_second_at_250_C": 12.0, "arrhenius_activation_energy_eV_at_250_C": {"r²SCAN+rVV10": 2.43, "rev-vdW-DF2": 2.36, "optB88-vdW": 2.43}, "log10_rate_constant_per_second": {"r²SCAN+rVV10": [-17.0, -11.4, -7.7, -4.9], "rev-vdW-DF2": [-16.1, -10.7, -7.1, -4.4], "optB88-vdW": [-16.9, -11.4, -7.7, -4.9], "spread": [0.9, 0.7, 0.6, 0.5]}}, "log10_reverse_rate_constant_per_second": {"r²SCAN+rVV10": [-0.6, 1.9, 3.6, 4.8], "rev-vdW-DF2": [0.4, 2.7, 4.3, 5.4], "optB88-vdW": [0.2, 2.6, 4.1, 5.3], "spread": [1.0, 0.8, 0.7, 0.6]}, "log10_chance_that_a_colliding_molecule_reacts_before_it_leaves": {"r²SCAN+rVV10": [-25.2, -21.4, -18.8, -16.9], "rev-vdW-DF2": [-25.1, -21.3, -18.7, -16.8], "optB88-vdW": [-22.3, -19.1, -16.8, -15.2], "spread": [2.9, 2.3, 2.0, 1.7]}, "log10_rate_per_site_per_second_if_it_were_the_only_reaction": {"r²SCAN+rVV10": [-21.0, -17.3, -14.7, -12.8], "rev-vdW-DF2": [-20.9, -17.2, -14.6, -12.8], "optB88-vdW": [-18.2, -14.9, -12.8, -11.1], "spread": [2.8, 2.4, 1.9, 1.7]}}, {"equation": "Ru(EtCp)₂ → Ru(EtCp)* + EtCp*", "note": "By r²SCAN+rVV10 at 150 °C its product mostly falls back, so its rate rests on the assumed further step, and would be higher if that is quicker.", "vibrations": "calculated and estimated", "over_its_transition_state_from_the_bound_molecule": {"log10_prefactor_per_second_at_250_C": 12.0, "log10_rate_constant_per_second": {"r²SCAN+rVV10": [-19.6, -13.5, -9.4, -6.4], "rev-vdW-DF2": [-16.7, -11.2, -7.5, -4.8], "optB88-vdW": [-14.1, -9.1, -5.7, -3.2], "spread": [5.5, 4.4, 3.7, 3.2]}}, "log10_rate_per_site_per_second_if_it_were_the_only_reaction": {"r²SCAN+rVV10": [-33.0, -29.4, -26.8, -25.0], "rev-vdW-DF2": [-32.1, -28.6, -26.2, -24.4], "optB88-vdW": [-25.3, -23.1, -21.6, -20.5], "spread": [7.7, 6.3, 5.2, 4.5]}}]}, "notes_on_the_results": {"doubts": ["The bound molecule comes within 2.6 Å of its periodic image, so its energy includes that contact."]}, "run_times": ["placing of the adsorbate's starts, by geometry alone: 6 s on 4 vCPUs (AMD EPYC).", "relaxations with a learned potential, and not DFT, 2 runs (105 atoms): 1 to 41 s each on one shared H100.", "anneals by molecular dynamics, and relaxations with a learned potential, and not DFT, 3 runs (105 atoms): 56 to 61 s each on one shared H100.", "search for poses with the learned potential PET-MAD-S 1.6.0 and D3 (105 atoms): 1,242 s on 16 vCPUs (Intel Xeon).", "r²SCAN+rVV10 relaxation, with the learned potential PET-MAD choosing the steps, 11 runs (72 to 105 atoms): 192 to 876 s each on 32 vCPUs (AMD EPYC, Intel Xeon).", "r²SCAN+rVV10 single point, with a search for lower electronic states, 19 runs (72 to 105 atoms): 363 to 2,762 s each on 32 vCPUs (AMD EPYC, Intel Xeon).", "r²SCAN+rVV10 relaxation of a molecule in the DFT code, with the learned potential PET-MAD choosing the steps (33 atoms): 253 s on 16 vCPUs (AMD EPYC).", "r²SCAN+rVV10 single point of a molecule in the DFT code, with a search for lower electronic states (33 atoms): 33 s on 16 vCPUs (AMD EPYC).", "search for the step's paths with the learned potential PET-MAD and D3(BJ), 3 runs (105 atoms): 2,936 to 9,590 s each on 16 vCPUs (AMD EPYC, Intel Xeon).", "r²SCAN+rVV10 search for saddles and their ends in the DFT code, with the learned potential PET-MAD choosing the steps, 3 runs (105 atoms): 5,549 to 26,240 s each on 32 vCPUs (AMD EPYC, Intel Xeon).", "r²SCAN+rVV10 search for saddles and their ends in the DFT code, with the learned potential PET-MAD choosing the steps, 3 runs (105 atoms): 6,004 to 41,567 s each on 60 vCPUs (AMD EPYC).", "r²SCAN+rVV10 single point, with a search for lower electronic states, 9 runs (105 atoms): 348 to 1,532 s each on 60 vCPUs (AMD EPYC, Intel Xeon).", "r²SCAN+rVV10 relaxation, with the learned potential PET-MAD choosing the steps, 3 runs (105 atoms): 879 to 1,913 s each on 60 vCPUs (AMD EPYC, Intel Xeon).", "rev-vdW-DF2 single point, with a search for lower electronic states (105 atoms): 479 s on 60 vCPUs (AMD EPYC).", "optB88-vdW single point, with a search for lower electronic states (105 atoms): 560 s on 60 vCPUs (AMD EPYC).", "RPBE single point, with a search for lower electronic states (105 atoms): 266 s on 60 vCPUs (AMD EPYC).", "rev-vdW-DF2 single point of a molecule in the DFT code, with a search for lower electronic states (33 atoms): 31 s on 16 vCPUs (Intel Xeon).", "optB88-vdW single point of a molecule in the DFT code, with a search for lower electronic states (33 atoms): 23 s on 16 vCPUs (AMD EPYC).", "RPBE single point of a molecule in the DFT code, with a search for lower electronic states (33 atoms): 12 s on 16 vCPUs (AMD EPYC).", "rev-vdW-DF2 single point, with a search for lower electronic states, 3 runs (72 to 105 atoms): 269 to 632 s each on 32 vCPUs (AMD EPYC, Intel Xeon).", "optB88-vdW single point, with a search for lower electronic states, 3 runs (72 to 105 atoms): 456 to 1,205 s each on 32 vCPUs (Intel Xeon).", "RPBE single point, with a search for lower electronic states, 3 runs (72 to 105 atoms): 392 to 905 s each on 32 vCPUs (AMD EPYC, Intel Xeon).", "rev-vdW-DF2 single points on 4 structures in the DFT code, with a search for lower electronic states (105 atoms): 3,525 s on 60 vCPUs (Intel Xeon).", "optB88-vdW single points on 4 structures in the DFT code, with a search for lower electronic states (105 atoms): 4,835 s on 60 vCPUs (Intel Xeon).", "RPBE single points on 4 structures in the DFT code, with a search for lower electronic states (105 atoms): 3,944 s on 60 vCPUs (Intel Xeon).", "rev-vdW-DF2 single points on 3 structures in the DFT code, with a search for lower electronic states (105 atoms): 2,059 s on 60 vCPUs (Intel Xeon).", "optB88-vdW single points on 3 structures in the DFT code, with a search for lower electronic states (105 atoms): 2,193 s on 60 vCPUs (Intel Xeon).", "RPBE single points on 3 structures in the DFT code, with a search for lower electronic states (105 atoms): 2,167 s on 60 vCPUs (Intel Xeon).", "r²SCAN+rVV10 force constants by finite differences in the DFT code, 6 runs (105 atoms): 2,597 to 5,234 s each on 32 vCPUs (AMD EPYC, Intel Xeon).", "r²SCAN+rVV10 force constants by finite differences in the DFT code (33 atoms): 1,744 s on 16 vCPUs (Intel Xeon).", "r²SCAN+rVV10 force constants by finite differences in the DFT code, 3 runs (105 atoms): 5,286 to 9,362 s each on 60 vCPUs (AMD EPYC, Intel Xeon)."]}